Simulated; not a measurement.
{"defect": "a vacancy of Ga", "place": "0.4 Å into the GaAs from interface 2, the lower cation-terminated (001) face of GaAs under HfO₂", "stack": "HfO₂ on Ga-terminated GaAs(001)", "series": ["the Ga vacancy in a stack of HfO₂ on Ga-terminated GaAs(001), by its depth at interface 2, the lower cation-terminated (001) face of GaAs under HfO₂"], "model": "The clean cell has 215 atoms and is 11.3 × 11.3 Å in the plane. It repeats 15 Å of GaAs and 13 Å of amorphous HfO₂, with no vacuum. The cell is a periodic stack of 15 Å of GaAs(001), at its own r²SCAN lattice in the plane, and 13 Å of amorphous HfO₂, of about 9.5 g/cm³. The channel's two faces have 30 Ga–O and 2 Ga–H bonds. The film has just enough oxygen to close every shell. The learned potentials NEP89 and PET-MAD melted the film and cooled it over about 160 ps, with restraints that kept the faces' chosen bonds, the layers and a small dipole, and kept it from crystallising. It was chosen from several such quenches for a clean gap and a weak field in the channel, in r²SCAN. r²SCAN made and undid 12 defects in it, to let it settle, and relaxed its atoms and its period. A real interface has many local structures, and this is only one model.", "method": "Plane-wave PAW DFT in our DFT code, with waves that fade out about a cutoff of 510 eV and end at 561, the one k-point (¼, ¼, ¼) and 0.01 eV of Gaussian smearing. The meta-GGA r²SCAN and the screened hybrid HSE06 each relaxed all the atoms, at a fixed lattice. The learned potential PET-MAD, which knows no charge, relaxed 70 starts near this site and proposed 32 forms. Rough neutral single points, and then the relaxed states' orbitals, suggested which charges could be stable with the Fermi level between about -1.6 and 2.8 eV on HSE06's scale below. No charge past ±4 was tried, nor past ±2 in a cell that differs from the clean one only by an O atom or an added H. r²SCAN relaxed the likeliest forms, and some that were built by rule, with the charge +1, 0, −1, −2 or −3. In each charge that it held, it also relaxed any new form among the lowest two that another learned potential found from those forms and 32 or more distortions. That search had two rounds, whose starts and forms are counted together, repeats included. The second had more and other distortions, and handed up to twice as many forms to r²SCAN. HSE06 relaxed the lowest of them and further starts, with the charge +1, 0, −1, −2 or −3. Each charge's lowest state was then solved again, in every functional, with a free spin and a search for lower electronic states. A charge counts only if it stays at the defect. Its periodic images are removed by this study's own solution of Komsa and Pasquarello's model, with a Gaussian charge and a fitted dipole between layers of calculated permittivity, lined up at the far atoms. As a check, HSE06 relaxed each state again in a cell of twice the area, without that search. A layer's band edges are calculated apart, in the same functional on a k-mesh, and lined up by the potential at its inner atoms. They are the bulk material's, and lack a thin layer's confinement, though a monolayer's are those of the lone sheet. A crystal's have r²SCAN's shift from spin–orbit coupling, which nothing else has, and a glass's lie in the tails of its bands. No energy has vibrations or temperature.", "known_errors": "Against 10 measured levels of dangling bonds at Si and SiC under SiO₂, HSE06 was 0.58 eV off on average (28% of the gap). That failed our check, as it did no better between like cases than predicting no change. On Si its +1/0 levels were on average 0.31 eV too low (28%), and its 0/−1 levels 0.13 eV too high (12%). On SiC those of a C adatom over a second-layer C, which may not be the measured centre, were 2.01 eV too high (62%). Against 46 measured levels of main-group defects in bulk crystals, placed in the middle of such stacks' channels, HSE06 gave a value for 43, and was 0.13 eV off on average (7% of the gap). That missed our marks, but beat predicting no change between like cases. Against 24 measured levels of transition metals placed likewise, HSE06 was 0.18 eV off on average (13% of the gap). That passed our check. Against 9 measured levels in insulators, which are less surely assigned, HSE06 gave a value for 7, and was 0.54 eV off on average (8% of the insulator's calculated gap), mostly too low. That missed our marks, but beat predicting no change between like cases. Against 36 measured valence offsets at insulators, HSE06 was 0.73 eV off on average (36% of their size), mostly too low. That missed our marks, but beat predicting no change between like cases. HSE06's isotropic hyperfine couplings were a median of 22% from 9 measured ones. That missed our marks, but beat predicting no change between like cases. This stack's HSE06 barrier for holes from GaAs into amorphous HfO₂, as a mean over its interfaces, is 0.19 eV (8%) under the median of 3 laboratories' measurements, which span 0.8 eV. This stack's HSE06 barrier for electrons from the valence edge of GaAs into amorphous HfO₂, as a mean over its interfaces, is 0.06 eV (2%) over one laboratory's measurement. A 4×4 k-mesh moved r²SCAN's formation energies of seven defects by up to 0.03 eV (about 1%) in a stack on Si that is 12 Å wide, and a Si vacancy's by 0.18 eV (about 5%) in one of 11 Å. The search for forms had one round unless the method says two, and it can miss a lower one, above all in a glass. After one round, a harder search put some charge over 0.1 eV lower in r²SCAN in 18 of 70 random defects, by 0.55 eV on average (19% of those formation energies) and up to 1.3. After two, a third round did so in 8 of 50 others, by 0.47 eV on average (23% of those formation energies) and up to 1.0. A state with fewer than two unpaired electrons had our DFT code's light search for lower electronic states, and its standard one lowered none of 180 such states. In 139 defects, VASP's r²SCAN levels on the same structures differed by 0.02 eV on average (0.8% of the first layer's HSE06 gap).", "notes": ["In HSE06's charge +1 and 0 a neighbouring As has moved into the vacant site and left its own, which makes another defect. So a level between such a charge and another joins two different defects.", "In charge −2 the atoms ended in different forms in HSE06 and r²SCAN, so part of their difference is one of structure."], "conventions": "Edges, levels and orbitals count from each functional's own valence edge of GaAs, where that layer comes nearest to the defect. A formation energy has the Fermi level there, and exchanges atoms with α-Ga. A solid element has its r²SCAN structure, a dense k-mesh, and no spin unless it's Cr, Mn, Fe, Co or Ni. A hybrid's energy for a metal is a doubtful zero, as the program often warned there of an unstable state, and its search lowered Co and Ni by 0.1 to 0.3 eV an atom. Atoms keep their numbers in the clean stack. The near atoms' places count from the defect's centre, with z across the layers. Each is at its periodic image nearest that, so a bond may cross the cell's edge. An IAO charge is an atom's charge in our DFT code's intrinsic atomic orbitals. A distortion includes any shift of whole layers against each other, which so small a cell can exaggerate.", "the_site_in_the_clean_stack_in_HSE06": {"atoms": [{"atom": "Ga6", "bonds_angstrom": ["O 1.875", "O 1.881", "As 2.447", "As 2.573"], "bond_angles_degrees": [99.5, 101.8, 106.6, 114.2, 114.6, 119.9], "iao_charge": 0.6}], "distances_between_its_neighbours_angstrom": [2.87, 3.38, 3.64, 3.76, 3.87, 4.03]}, "band_edges_eV": {"HSE06": {"GaAs": {"valence": 0.0, "conduction": 1.25}, "amorphous HfO₂": {"valence": -2.2, "conduction": 3.35}}, "HISS": {"GaAs": {"valence": 0.0, "conduction": 1.62}, "amorphous HfO₂": {"valence": -2.58, "conduction": 3.78}}, "TASK": {"GaAs": {"valence": 0.0, "conduction": 1.56}, "amorphous HfO₂": {"valence": -1.8, "conduction": 3.52}}, "r²SCAN": {"GaAs": {"valence": 0.0, "conduction": 0.85}, "amorphous HfO₂": {"valence": -1.66, "conduction": 2.79}}, "G₀W₀ from HSE06, in the bulk crystal, on HSE06's scale, with no like correction to the defect's levels": {"known_error": "G₀W₀'s edges aren't shown to be better than the hybrids'. It has no vertex terms or vibrations, its gap of Si is 1.41 eV, or 26% over the 1.12 measured at room temperature, and a start from r²SCAN made seven crystals' gaps 6 to 15% narrower.", "GaAs": {"valence": -0.58, "conduction": 0.91}}}, "lowest held charges as the Fermi level rises through the gap of GaAs": {"HSE06": ["+1", "−3"], "HISS": ["+1", "−2", "−3"], "TASK": ["+1", "−2", "−3"], "r²SCAN": ["+1", "−3"]}, "charge_transition_levels": [{"charges": "+1/0", "eV": {"HSE06": 1.11, "HISS": 1.29, "TASK": 1.16, "r²SCAN": 0.81}, "against GaAs": {"in the gap": ["HSE06", "HISS", "TASK", "r²SCAN"]}, "in_HSE06": {"both_charges_can_be_the_lowest": false, "mass_weighted_distortion_angstrom_root_u": 8.6, "note": "The two charges differ in their bonds, so the distortion and any relaxation energy include that rebonding, which may have a barrier.", "from the edges of GaAs, eV": {"over_valence": 1.11, "under_conduction": 0.14}, "from the edges of amorphous HfO₂, eV": {"over_valence": 3.31, "under_conduction": 2.25}, "at the fixed atoms of charge 0": {"vertical_level_eV": 0.08, "relaxation_energy_eV": 1.02}, "eV in a cell of twice the area": 1.08}}, {"charges": "+1/−3", "eV": {"HSE06": 0.58, "HISS": 0.74, "TASK": 0.27, "r²SCAN": 0.3}, "against GaAs": {"in the gap": ["HSE06", "HISS", "TASK", "r²SCAN"]}, "in_HSE06": {"both_charges_can_be_the_lowest": true, "mass_weighted_distortion_angstrom_root_u": 26.1, "note": "The two charges differ in their bonds, so the distortion and any relaxation energy include that rebonding, which may have a barrier.", "from the edges of GaAs, eV": {"over_valence": 0.58, "under_conduction": 0.67}, "from the edges of amorphous HfO₂, eV": {"over_valence": 2.78, "under_conduction": 2.78}, "eV in a cell of twice the area": 0.58}}, {"charges": "0/−1", "eV": {"HSE06": 0.2, "HISS": 0.37, "TASK": -0.66, "r²SCAN": -0.09}, "against GaAs": {"in the gap": ["HSE06", "HISS"], "under the valence edge": ["TASK", "r²SCAN"]}, "in_HSE06": {"both_charges_can_be_the_lowest": false, "mass_weighted_distortion_angstrom_root_u": 22.6, "note": "The two charges differ in their bonds, so the distortion and any relaxation energy include that rebonding, which may have a barrier.", "from the edges of GaAs, eV": {"over_valence": 0.2, "under_conduction": 1.05}, "from the edges of amorphous HfO₂, eV": {"over_valence": 2.4, "under_conduction": 3.15}, "at the fixed atoms of charge 0": {"vertical_level_eV": 1.54, "relaxation_energy_eV": 1.34}, "eV in a cell of twice the area": 0.08}}, {"charges": "−1/−2", "eV": {"HSE06": 0.51, "HISS": 0.53, "TASK": 0.19, "r²SCAN": 0.18}, "against GaAs": {"in the gap": ["HSE06", "HISS", "TASK", "r²SCAN"]}, "in_HSE06": {"both_charges_can_be_the_lowest": false, "mass_weighted_distortion_angstrom_root_u": 17.6, "note": "The two charges differ in their bonds, so the distortion and any relaxation energy include that rebonding, which may have a barrier.", "from the edges of GaAs, eV": {"over_valence": 0.51, "under_conduction": 0.74}, "from the edges of amorphous HfO₂, eV": {"over_valence": 2.71, "under_conduction": 2.85}, "at the fixed atoms of charge −1": {"vertical_level_eV": 1.55, "relaxation_energy_eV": 1.04}, "eV in a cell of twice the area": 0.55}}, {"charges": "−2/−3", "eV": {"HSE06": 0.49, "HISS": 0.79, "TASK": 0.38, "r²SCAN": 0.28}, "against GaAs": {"in the gap": ["HSE06", "HISS", "TASK", "r²SCAN"]}, "in_HSE06": {"both_charges_can_be_the_lowest": false, "from the edges of GaAs, eV": {"over_valence": 0.49, "under_conduction": 0.76}, "from the edges of amorphous HfO₂, eV": {"over_valence": 2.69, "under_conduction": 2.87}, "at the fixed atoms of charge −2": {"vertical_level_eV": 0.99, "relaxation_energy_eV": 0.5}, "at the fixed atoms of charge −3": {"vertical_level_eV": 0.15, "relaxation_energy_eV": 0.33}, "eV in a cell of twice the area": 0.58}}], "U = E(q+1) + E(q−1) − 2E(q), in eV, by q": {"0": {"HSE06": -0.9, "HISS": -0.92, "TASK": -1.82, "r²SCAN": -0.9}, "−1": {"HSE06": 0.3, "HISS": 0.16, "TASK": 0.85, "r²SCAN": 0.27}, "−2": {"HSE06": -0.02, "HISS": 0.26, "TASK": 0.19, "r²SCAN": 0.1}}, "charge_states": [{"charge": "+1", "formation_energy_eV": {"HSE06": 3.23, "HISS": 3.51, "r²SCAN": 3.57}, "in_HSE06": {"net_spin_moment_mu_B": 0, "atoms": [{"atom": "O103", "bonds_angstrom": {"As15": 1.786, "Ga5": 1.947, "Hf212": 2.363}, "bond_angles_degrees": [91.7, 125.0, 142.4], "iao_charge": -0.8, "iao_charge_in_the_clean_stack": -0.81}, {"atom": "O110", "bonds_angstrom": {"As15": 1.801, "Hf115": 2.196, "Hf191": 2.198}, "bond_angles_degrees": [101.1, 124.0, 134.2], "iao_charge": -0.8, "iao_charge_in_the_clean_stack": -0.79}, {"atom": "As14", "bonds_angstrom": {"Ga1": 2.456, "Ga22": 2.48, "As15": 2.505, "Ga17": 2.561}, "bond_angles_degrees": [103.4, 104.4, 105.2, 106.4, 115.5, 120.1], "iao_charge": -0.11, "iao_charge_in_the_clean_stack": -0.15}, {"atom": "As15", "bonds_angstrom": {"O103": 1.786, "O110": 1.801, "As14": 2.505}, "bond_angles_degrees": [96.4, 99.4, 102.7], "iao_charge": 0.92, "iao_charge_in_the_clean_stack": -0.12}, {"atom": "Ga7", "bonds_angstrom": {"O102": 1.815, "O111": 1.822, "As12": 2.366}, "bond_angles_degrees": [102.9, 121.5, 134.3], "iao_charge": 0.84, "iao_charge_in_the_clean_stack": 0.65}, {"atom": "Ga21", "bonds_angstrom": {"As29": 2.488, "As28": 2.504, "As10": 2.685}, "bond_angles_degrees": [98.2, 98.4, 105.2], "iao_charge": 0.01, "iao_charge_in_the_clean_stack": 0.08}, {"atom": "Ga24", "bonds_angstrom": {"As32": 2.473, "As31": 2.498, "As16": 2.631}, "bond_angles_degrees": [92.0, 96.1, 108.3], "iao_charge": 0.02, "iao_charge_in_the_clean_stack": 0.09}, {"atom": "Hf189", "bonds_angstrom": {"O150": 1.989, "O152": 1.998, "O162": 2.073, "O122": 2.102, "O114": 2.106, "H96": 2.293, "O161": 2.783}, "iao_charge": 1.53, "iao_charge_in_the_clean_stack": 1.54}], "distances_across_the_defect_angstrom": {"O103–As15": 1.79, "O110–As15": 1.8, "As14–As15": 2.51, "O103–O110": 2.74, "O110–As14": 3.24, "O103–As14": 3.38}, "new_bonds_angstrom": {"As14–As15": 2.51, "As15–O103": 1.79, "As15–O110": 1.8}, "broken_bonds_angstrom": {"Ga7–As15": 4.85, "As15–Ga21": 3.78, "As15–Ga24": 4.25, "Hf189–O204": 3.2}, "largest_move_of_a_host_atom_angstrom": {"within 5 Å": 2.6, "beyond": 0.54}, "included_correction_for_periodic_images_eV": 0.05, "near_atoms_angstrom": {"As15": [-0.1, 0.02, -0.11], "O110": [1.03, -0.26, -1.49], "O103": [-0.97, 1.45, -0.73], "As14": [1.59, 1.03, 1.43], "O133": [-0.51, -2.66, -1.85], "Ga5": [-2.38, 2.4, 0.21], "Hf115": [1.4, -2.24, -2.38], "Hf191": [2.07, 1.05, -2.91], "Hf185": [-2.28, -1.27, -2.68], "Ga21": [-2.15, -0.83, 2.95], "O171": [0.65, 2.49, -2.74], "Ga22": [0.24, 2.36, 3.04], "Ga1": [2.74, 2.74, 0.1], "O102": [-3.39, -1.89, -0.71], "Hf212": [-1.36, 2.69, -2.71], "As10": [-3.72, 0.78, 1.48], "Ga24": [-0.09, -2.86, 3.01], "Ga17": [3.11, -0.47, 2.84], "As29": [-1.13, 0.91, 4.41], "Ga7": [-3.29, -3.63, -0.2], "As32": [1.69, -1.81, 4.36], "As16": [1.63, -4.44, 1.8], "O111": [-2.69, -4.92, -1.34], "As28": [-3.93, -1.9, 4.35], "As31": [-1.17, -4.65, 4.39], "As12": [-4.2, -4.88, 1.59], "O161": [5.53, -0.96, -7.88], "O162": [-3.57, -2.5, -8.67], "O114": [4.52, -2.11, -10.21], "Hf189": [-4.73, -1.88, -10.28], "O152": [-2.99, -2.03, -11.25], "O150": [-5.11, 0.04, -10.66], "O122": [-5.06, -3.85, -10.92], "H96": [-5.22, -1.77, -12.51]}}, "change of HSE06's formation energy in a cell of twice the area, eV": 0.03, "higher_forms_without_the_electronic_search": {"r²SCAN": [{"eV_higher": 0.39, "net_spin_moment_mu_B": 0, "new_bonds_angstrom": {"Ga1–Ga22": 2.56, "As14–As15": 2.61, "As14–O103": 1.81, "As14–O110": 1.78, "Hf115–O172": 2.58, "Hf124–O149": 2.64, "O158–Hf165": 2.17}, "broken_bonds_angstrom": {"Ga1–As14": 3.44, "As14–Ga17": 4.61, "As14–Ga22": 3.5, "O105–Hf194": 3.75, "Hf124–O197": 3.0, "O158–Hf191": 2.94, "Hf165–O187": 2.92}}, {"eV_higher": 0.54, "net_spin_moment_mu_B": 0, "new_bonds_angstrom": {"As14–O103": 1.83, "As14–O110": 1.82}, "broken_bonds_angstrom": {"As14–Ga17": 4.62, "As14–Ga22": 3.81}}, {"eV_higher": 0.62, "net_spin_moment_mu_B": 0, "new_bonds_angstrom": {"As14–As15": 2.57, "As15–O103": 1.81, "Hf116–O204": 2.81}, "broken_bonds_angstrom": {"Ga7–As15": 4.33, "As15–Ga24": 4.25, "O103–Hf212": 3.21}}, {"eV_higher": 0.77, "net_spin_moment_mu_B": 0, "new_bonds_angstrom": {"As14–As15": 2.65, "As14–O103": 1.8, "As14–O110": 1.81, "O103–Hf185": 2.48}, "broken_bonds_angstrom": {"Ga1–As14": 4.32, "As14–Ga17": 4.07, "As14–Ga22": 3.53, "O103–Hf212": 3.01}}]}}, {"charge": "0", "formation_energy_eV": {"HSE06": 4.34, "HISS": 4.8, "r²SCAN": 4.39}, "in_HSE06": {"net_spin_moment_mu_B": 1, "atoms": [{"atom": "O103", "bonds_angstrom": {"As15": 1.789, "Ga5": 1.93, "Hf212": 2.239}, "bond_angles_degrees": [95.7, 121.5, 131.0], "iao_charge": -0.78, "iao_charge_in_the_clean_stack": -0.81}, {"atom": "O110", "bonds_angstrom": {"As15": 1.829, "Hf191": 2.159, "Hf115": 2.161}, "bond_angles_degrees": [103.1, 119.1, 135.4], "iao_charge": -0.78, "iao_charge_in_the_clean_stack": -0.79}, {"atom": "As14", "bonds_angstrom": {"Ga22": 2.447, "Ga1": 2.447, "Ga17": 2.48}, "bond_angles_degrees": [97.9, 102.8, 110.1], "iao_charge": -0.19, "iao_charge_in_the_clean_stack": -0.15}, {"atom": "As15", "bonds_angstrom": {"O103": 1.789, "O110": 1.829, "Hf185": 2.997}, "bond_angles_degrees": [89.4, 95.5, 101.2], "iao_charge": 0.78, "iao_charge_in_the_clean_stack": -0.12}, {"atom": "Ga7", "bonds_angstrom": {"O102": 1.801, "O111": 1.824, "As12": 2.361}, "bond_angles_degrees": [103.1, 122.6, 133.6], "iao_charge": 0.83, "iao_charge_in_the_clean_stack": 0.65}, {"atom": "Ga21", "bonds_angstrom": {"As29": 2.487, "As28": 2.519, "As10": 2.689}, "bond_angles_degrees": [98.1, 98.6, 105.0], "iao_charge": 0.02, "iao_charge_in_the_clean_stack": 0.08}, {"atom": "Ga24", "bonds_angstrom": {"As32": 2.475, "As31": 2.506, "As16": 2.634}, "bond_angles_degrees": [92.5, 95.4, 108.7], "iao_charge": 0.03, "iao_charge_in_the_clean_stack": 0.09}], "distances_across_the_defect_angstrom": {"O103–As15": 1.79, "O110–As15": 1.83, "O103–O110": 2.79, "As14–As15": 2.94, "O110–As14": 3.26, "O103–As14": 3.39}, "new_bonds_angstrom": {"As15–O103": 1.79, "As15–O110": 1.83, "As15–Hf185": 3.0}, "broken_bonds_angstrom": {"Ga7–As15": 4.56, "As15–Ga21": 3.86, "As15–Ga24": 4.48}, "largest_move_of_a_host_atom_angstrom": {"within 5 Å": 2.61, "beyond": 0.27}, "hirshfeld_spins": {"As15": 0.39, "As14": 0.16, "Hf185": 0.15}, "hyperfine_couplings_MHz": [{"atom": "As14", "isotope": "As-75", "isotropic": 604.3, "principal_values": [555.3, 561.7, 695.9]}, {"atom": "As15", "isotope": "As-75", "isotropic": 139.9, "principal_values": [-31.2, -13.1, 464.0]}, {"atom": "Hf185", "isotope": "Hf-177", "isotropic": 117.0, "principal_values": [105.2, 106.7, 139.1]}, {"atom": "Ga17", "isotope": "Ga-69", "isotropic": 117.3, "principal_values": [109.0, 111.0, 132.0]}], "localised_orbitals": [{"eV": 0.19, "spin": "up", "filling": 1.0, "share_on_the_near_atoms": 0.73, "largest_shares": {"As15": 0.28, "As14": 0.22, "Hf185": 0.09}}, {"eV": 1.46, "spin": "down", "filling": 0.0, "share_on_the_near_atoms": 0.74, "largest_shares": {"As15": 0.33, "As14": 0.12, "Hf185": 0.1}}, {"eV": 1.79, "spin": "up", "filling": 0.0, "share_on_the_near_atoms": 0.47, "largest_shares": {"Ga21": 0.18, "Ga24": 0.17, "As10": 0.07, "As16": 0.05}}, {"eV": 1.8, "spin": "down", "filling": 0.0, "share_on_the_near_atoms": 0.47, "largest_shares": {"Ga21": 0.17, "Ga24": 0.17, "As10": 0.07, "As16": 0.05}}], "included_correction_for_periodic_images_eV": -0.01, "near_atoms_angstrom": {"As15": [-0.53, -0.12, -0.5], "O110": [0.91, -0.3, -1.61], "O103": [-0.98, 1.59, -0.79], "As14": [1.5, 0.85, 1.39], "O133": [-0.45, -2.72, -1.83], "Ga5": [-2.39, 2.45, 0.21], "Hf115": [1.43, -2.25, -2.36], "Hf191": [2.05, 1.03, -2.88], "Ga21": [-2.12, -0.82, 2.94], "Hf185": [-2.28, -1.24, -2.66], "Ga1": [2.68, 2.62, 0.16], "Ga22": [0.32, 2.28, 2.99], "O171": [0.66, 2.49, -2.77], "O102": [-3.48, -1.96, -0.68], "Hf212": [-1.35, 2.71, -2.7], "As10": [-3.71, 0.78, 1.47], "Ga24": [-0.06, -2.85, 3.02], "Ga17": [3.09, -0.39, 2.83], "As29": [-1.11, 0.91, 4.41], "Ga7": [-3.35, -3.68, -0.19], "As32": [1.72, -1.79, 4.37], "As16": [1.64, -4.45, 1.81], "O111": [-2.68, -4.97, -1.3], "As28": [-3.91, -1.9, 4.35], "As31": [-1.15, -4.64, 4.39], "As12": [-4.22, -4.93, 1.61]}}, "change of HSE06's formation energy in a cell of twice the area, eV": 0.0, "higher_forms_without_the_electronic_search": {"r²SCAN": [{"eV_higher": 0.22, "net_spin_moment_mu_B": 1, "new_bonds_angstrom": {"As14–As15": 2.52, "As15–O103": 1.81, "As15–O110": 1.84}, "broken_bonds_angstrom": {"Ga7–As15": 4.75, "As15–Ga21": 3.61, "As15–Ga24": 4.06}}, {"eV_higher": 0.25, "net_spin_moment_mu_B": 1, "new_bonds_angstrom": {"As14–O103": 1.84, "As14–O110": 1.86}, "broken_bonds_angstrom": {"As14–Ga17": 4.55, "As14–Ga22": 3.31}}, {"eV_higher": 0.35, "net_spin_moment_mu_B": 1, "new_bonds_angstrom": {"As14–O110": 1.85, "O103–Hf185": 2.24, "Hf115–O172": 2.26, "O175–Hf182": 2.37}, "broken_bonds_angstrom": {"As14–Ga22": 3.6}}, {"eV_higher": 0.4, "net_spin_moment_mu_B": 1, "new_bonds_angstrom": {"As14–O103": 1.86, "Hf116–O204": 2.6}, "broken_bonds_angstrom": {"As14–Ga17": 4.3}}]}}, {"charge": "−1", "formation_energy_eV": {"HSE06": 4.54, "HISS": 5.17, "r²SCAN": 4.3}, "in_HSE06": {"net_spin_moment_mu_B": 0, "atoms": [{"atom": "O103", "bonds_angstrom": {"Ga5": 1.845, "Hf212": 2.258, "Hf185": 2.323}, "bond_angles_degrees": [91.6, 104.3, 138.9], "iao_charge": -0.85, "iao_charge_in_the_clean_stack": -0.81}, {"atom": "O110", "bonds_angstrom": {"Hf115": 1.957, "Hf191": 1.969}, "bond_angles_degrees": [110.5], "iao_charge": -0.75, "iao_charge_in_the_clean_stack": -0.79}, {"atom": "As14", "bonds_angstrom": {"Ga22": 2.459, "Ga17": 2.468, "As15": 2.589, "Ga1": 2.624}, "bond_angles_degrees": [95.4, 102.6, 103.3, 108.3, 109.4, 135.7], "iao_charge": -0.02, "iao_charge_in_the_clean_stack": -0.15}, {"atom": "As15", "bonds_angstrom": {"Ga21": 2.538, "Ga24": 2.549, "As14": 2.589}, "bond_angles_degrees": [92.5, 102.6, 102.9], "iao_charge": -0.01, "iao_charge_in_the_clean_stack": -0.12}, {"atom": "Ga7", "bonds_angstrom": {"O102": 1.801, "O111": 1.817, "As12": 2.398}, "bond_angles_degrees": [98.6, 129.3, 132.1], "iao_charge": 0.86, "iao_charge_in_the_clean_stack": 0.65}, {"atom": "O133", "bonds_angstrom": {"Hf115": 1.962, "Hf195": 2.018}, "bond_angles_degrees": [118.2], "iao_charge": -0.77, "iao_charge_in_the_clean_stack": -0.81}, {"atom": "Hf185", "bonds_angstrom": {"O172": 1.936, "O202": 2.039, "O186": 2.137, "O175": 2.16, "O103": 2.323, "O102": 2.534}, "iao_charge": 1.65, "iao_charge_in_the_clean_stack": 1.61}], "distances_across_the_defect_angstrom": {"As14–As15": 2.59, "O103–O110": 3.14, "O110–As15": 3.37, "O110–As14": 3.41, "O103–As15": 3.52, "O103–As14": 4.25}, "new_bonds_angstrom": {"As14–As15": 2.59, "O103–Hf185": 2.32}, "broken_bonds_angstrom": {"Ga7–As15": 4.22, "O133–Hf185": 2.91}, "largest_move_of_a_host_atom_angstrom": {"within 5 Å": 1.05, "beyond": 0.72}, "localised_orbitals": [{"eV": 1.5, "spin": "both", "filling": 0.0, "share_on_the_near_atoms": 0.46, "largest_shares": {"As15": 0.18, "As14": 0.11, "Ga1": 0.08, "Ga24": 0.05}}], "included_correction_for_periodic_images_eV": 0.03, "near_atoms_angstrom": {"As15": [-0.39, -1.15, 1.29], "O110": [1.15, -0.36, -1.6], "As14": [1.41, 0.67, 1.64], "O103": [-1.71, 0.91, -1.25], "Ga5": [-2.49, 2.06, -0.03], "O133": [-0.33, -2.88, -1.66], "Hf115": [1.4, -2.18, -2.26], "Hf185": [-2.28, -0.92, -2.56], "Ga1": [2.58, 2.47, 0.13], "Hf191": [2.02, 0.94, -2.8], "Ga21": [-2.27, -0.4, 2.83], "O171": [0.58, 2.41, -2.71], "Ga22": [0.25, 2.3, 3.08], "Hf212": [-1.41, 2.59, -2.73], "O102": [-3.52, -1.9, -0.58], "O172": [-0.84, -0.93, -3.85], "Ga24": [0.35, -2.99, 2.89], "As10": [-3.96, 0.86, 1.48], "Ga17": [3.14, -0.49, 2.95], "O175": [-2.5, 0.99, -3.55], "O186": [-2.5, -2.99, -3.01], "Ga7": [-3.39, -3.68, -0.28], "Hf195": [-1.07, -4.52, -2.59], "O202": [-4.08, -1.2, -3.47], "O111": [-2.67, -5.03, -1.26], "As12": [-4.23, -4.98, 1.55]}}, "change of HSE06's formation energy in a cell of twice the area, eV": -0.12, "higher_forms_without_the_electronic_search": {"r²SCAN": [{"eV_higher": 0.38, "net_spin_moment_mu_B": 0, "new_bonds_angstrom": {"As14–O110": 1.87, "O103–Hf185": 2.24, "Hf115–O172": 2.26, "O175–Hf182": 2.37}, "broken_bonds_angstrom": {"As14–Ga22": 3.55, "Hf115–O208": 2.86}}, {"eV_higher": 0.41, "net_spin_moment_mu_B": 0, "new_bonds_angstrom": {"As14–O103": 1.88}, "broken_bonds_angstrom": {"As14–Ga17": 4.32}}, {"eV_higher": 0.51, "net_spin_moment_mu_B": 0, "new_bonds_angstrom": {"O103–Hf185": 2.27, "Hf115–O172": 2.44, "O175–Hf182": 2.48, "Hf189–O204": 2.56}}, {"eV_higher": 0.54, "net_spin_moment_mu_B": 0, "new_bonds_angstrom": {"Hf189–O204": 2.52}}, {"eV_higher": 0.67, "net_spin_moment_mu_B": 0, "new_bonds_angstrom": {"As14–O103": 1.84, "As14–O110": 1.85}, "broken_bonds_angstrom": {"As14–Ga17": 3.86, "As14–Ga22": 3.25}}, {"eV_higher": 0.87, "net_spin_moment_mu_B": 0, "new_bonds_angstrom": {"As15–O103": 1.85, "As15–O110": 1.92, "As15–Hf185": 2.77, "Hf189–O204": 2.46}, "broken_bonds_angstrom": {"Ga7–As15": 4.34, "As15–Ga21": 3.78, "As15–Ga24": 4.56}}]}}, {"charge": "−2", "formation_energy_eV": {"HSE06": 5.05, "HISS": 5.69, "r²SCAN": 4.48}, "in_HSE06": {"net_spin_moment_mu_B": 1, "atoms": [{"atom": "O103", "bonds_angstrom": {"Ga5": 1.804, "Hf212": 1.998}, "bond_angles_degrees": [99.4], "iao_charge": -0.81, "iao_charge_in_the_clean_stack": -0.81}, {"atom": "O110", "bonds_angstrom": {"Hf115": 1.942, "Hf191": 1.97}, "bond_angles_degrees": [113.2], "iao_charge": -0.74, "iao_charge_in_the_clean_stack": -0.79}, {"atom": "As14", "bonds_angstrom": {"Ga22": 2.434, "Ga17": 2.448, "Ga1": 2.462}, "bond_angles_degrees": [93.9, 99.9, 105.3], "iao_charge": -0.16, "iao_charge_in_the_clean_stack": -0.15}, {"atom": "As15", "bonds_angstrom": {"Ga24": 2.444, "Ga21": 2.481, "Ga7": 2.564}, "bond_angles_degrees": [108.1, 110.1, 124.1], "iao_charge": 0.0, "iao_charge_in_the_clean_stack": -0.12}], "distances_across_the_defect_angstrom": {"O103–O110": 3.04, "O110–As14": 3.23, "O103–As14": 3.57, "As14–As15": 3.97, "O110–As15": 4.43, "O103–As15": 4.45}, "largest_move_of_a_host_atom_angstrom": {"within 5 Å": 0.41, "beyond": 0.12}, "hirshfeld_spins": {"As15": 0.67}, "hyperfine_couplings_MHz": [{"atom": "As15", "isotope": "As-75", "isotropic": 156.5, "principal_values": [-69.7, -67.3, 606.3]}, {"atom": "As14", "isotope": "As-75", "isotropic": 139.7, "principal_values": [136.2, 138.4, 144.6]}, {"atom": "Ga7", "isotope": "Ga-69", "isotropic": -95.4, "principal_values": [-98.4, -98.2, -89.8]}, {"atom": "As31", "isotope": "As-75", "isotropic": 63.9, "principal_values": [47.7, 49.8, 94.3]}], "localised_orbitals": [{"eV": 0.96, "spin": "down", "filling": 0.0, "share_on_the_near_atoms": 0.63, "largest_shares": {"As15": 0.53}}], "included_correction_for_periodic_images_eV": 0.17, "near_atoms_angstrom": {"O110": [1.06, -0.33, -1.71], "As14": [1.41, 0.73, 1.32], "O103": [-1.24, 1.49, -0.94], "As15": [-1.27, -2.2, 1.56], "O133": [-0.54, -2.71, -1.82], "Ga5": [-2.37, 2.38, 0.15], "Hf115": [1.34, -2.16, -2.3], "Hf191": [2.01, 0.99, -2.82], "Ga1": [2.61, 2.54, 0.16], "Ga22": [0.36, 2.23, 2.93], "Hf185": [-2.31, -1.18, -2.66], "O171": [0.63, 2.5, -2.81], "Ga21": [-2.51, -0.5, 2.87], "Hf212": [-1.39, 2.63, -2.57], "O102": [-3.42, -1.81, -0.75], "Ga17": [3.08, -0.33, 2.76], "As10": [-3.92, 0.93, 1.41], "Ga7": [-2.87, -3.45, 0.0], "Ga24": [0.33, -3.29, 3.06]}}, "change of HSE06's formation energy in a cell of twice the area, eV": -0.07, "higher_forms_without_the_electronic_search": {"r²SCAN": [{"eV_higher": 0.04, "net_spin_moment_mu_B": 1, "new_bonds_angstrom": {"Hf189–O204": 2.47}}, {"eV_higher": 0.74, "net_spin_moment_mu_B": 1, "new_bonds_angstrom": {"Ga1–O103": 1.85, "Ga1–O110": 1.96, "Hf189–O204": 2.54}, "broken_bonds_angstrom": {"Ga1–As9": 4.35, "Ga1–O105": 3.04, "Hf115–O208": 2.97}}, {"eV_higher": 1.04, "net_spin_moment_mu_B": 1, "new_bonds_angstrom": {"As14–O103": 1.96, "Hf189–O204": 2.48}, "broken_bonds_angstrom": {"As14–Ga17": 3.59}}]}}, {"charge": "−3", "formation_energy_eV": {"HSE06": 5.54, "HISS": 6.48, "r²SCAN": 4.76}, "in_HSE06": {"net_spin_moment_mu_B": 0, "atoms": [{"atom": "O103", "bonds_angstrom": {"Ga5": 1.807, "Hf212": 1.981}, "bond_angles_degrees": [100.1], "iao_charge": -0.8, "iao_charge_in_the_clean_stack": -0.81}, {"atom": "O110", "bonds_angstrom": {"Hf115": 1.939, "Hf191": 1.966}, "bond_angles_degrees": [113.7], "iao_charge": -0.73, "iao_charge_in_the_clean_stack": -0.79}, {"atom": "As14", "bonds_angstrom": {"Ga22": 2.436, "Ga17": 2.453, "Ga1": 2.454}, "bond_angles_degrees": [94.1, 99.8, 105.9], "iao_charge": -0.14, "iao_charge_in_the_clean_stack": -0.15}, {"atom": "As15", "bonds_angstrom": {"Ga24": 2.418, "Ga21": 2.457, "Ga7": 2.517}, "bond_angles_degrees": [98.8, 101.6, 111.8], "iao_charge": -0.19, "iao_charge_in_the_clean_stack": -0.12}], "distances_across_the_defect_angstrom": {"O103–O110": 3.03, "O110–As14": 3.23, "O103–As14": 3.55, "As14–As15": 3.64, "O110–As15": 4.01, "O103–As15": 4.15}, "largest_move_of_a_host_atom_angstrom": {"within 5 Å": 0.41, "beyond": 0.13}, "localised_orbitals": [{"eV": -0.25, "spin": "both", "filling": 1.0, "share_on_the_near_atoms": 0.4, "largest_shares": {"As15": 0.15, "As14": 0.13, "As31": 0.03, "As30": 0.03}}, {"eV": 0.18, "spin": "both", "filling": 1.0, "share_on_the_near_atoms": 0.52, "largest_shares": {"As15": 0.24, "As14": 0.16, "Ga7": 0.05, "As12": 0.04}}], "included_correction_for_periodic_images_eV": 0.44, "near_atoms_angstrom": {"O110": [1.05, -0.32, -1.73], "As14": [1.42, 0.73, 1.31], "O103": [-1.22, 1.53, -0.92], "As15": [-1.01, -1.98, 1.28], "O133": [-0.55, -2.7, -1.87], "Ga5": [-2.38, 2.38, 0.17], "Hf115": [1.34, -2.15, -2.29], "Hf191": [2.01, 1.01, -2.82], "Ga1": [2.62, 2.54, 0.17], "Ga22": [0.36, 2.21, 2.92], "Hf185": [-2.32, -1.19, -2.65], "Ga21": [-2.43, -0.63, 2.77], "O171": [0.63, 2.51, -2.83], "Hf212": [-1.4, 2.63, -2.56], "O102": [-3.42, -1.8, -0.77], "Ga17": [3.07, -0.36, 2.76], "As10": [-3.89, 0.91, 1.43], "Ga7": [-2.73, -3.39, 0.09], "Ga24": [0.19, -3.24, 2.96]}}, "change of HSE06's formation energy in a cell of twice the area, eV": 0.03, "higher_forms_without_the_electronic_search": {"HSE06": [{"eV_higher": 0.06, "net_spin_moment_mu_B": 0, "new_bonds_angstrom": {"O103–Hf185": 2.44}}], "r²SCAN": [{"eV_higher": 1.38, "net_spin_moment_mu_B": 0, "new_bonds_angstrom": {"Ga22–O103": 1.91, "Hf189–O204": 2.46}, "broken_bonds_angstrom": {"Ga22–As29": 3.23, "Ga22–As30": 4.0}}]}}], "to_add_to_HSE06's_formation_energies_eV": {"with Ga from GaAs that is in equilibrium with the element As": -0.93}, "agreement_of_the_functionals": {"formation_energies_of_one_sign": "5 of 5"}, "run_times": ["r²SCAN relaxation in our DFT code (215 atoms): 188 s on 16 vCPUs (AMD EPYC).", "search of the defect's forms with the learned potential PET-MAD, 2 runs (214 atoms): 367 to 453 s each on 16 vCPUs (AMD EPYC).", "r²SCAN single point with a search for lower states in our DFT code (215 atoms): 187 s on 32 vCPUs (AMD EPYC).", "r²SCAN rough single points on the proposed forms in our DFT code, 4 runs (214 atoms): 250 to 284 s each on 16 vCPUs (AMD EPYC 9755, Intel Xeon 6975P-C).", "r²SCAN relaxation in our DFT code, 57 runs (214 to 215 atoms): 14 to 47 s each on one H100.", "relaxations with a learned potential, and not DFT, 10 runs (214 atoms): 8 to 15 s each on one shared H100.", "r²SCAN single point with a search for lower states in our DFT code, 6 runs (214 atoms): 18 to 29 s each on one H100.", "HSE06 relaxation in our DFT code (215 atoms): 30 s on one H200.", "HSE06 single point with a search for lower states in our DFT code (215 atoms): 75 s on one H200.", "HSE06 relaxation in our DFT code, 13 runs (214 to 430 atoms): 23 to 146 s each on one H100.", "HSE06 single point with a search for lower states in our DFT code, 10 runs (214 atoms): 56 to 77 s each on one H100.", "HISS single point with a search for lower states in our DFT code, 5 runs (214 atoms): 73 to 87 s each on one H100.", "HISS single point with a search for lower states in our DFT code (215 atoms): 84 s on one H200.", "TASK single point with a search for lower states in our DFT code, 5 runs (214 atoms): 19 to 30 s each on one H100.", "TASK single point with a search for lower states in our DFT code (215 atoms): 180 s on 32 vCPUs (AMD EPYC)."]}